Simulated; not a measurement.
{"material": "amorphous SiO₂/largely crystalline HfO₂ with an oxide layer of Pr, at 3.6×10¹⁴ cations/cm²", "family": "thinner and thicker dipole layers between amorphous silica and largely crystalline hafnia", "design": {"dopant": "Pr", "codopant": null, "share": 50, "cations": 4}, "added_cations_1e14_per_cm2": {"Pr": 3.63}, "method": "Learned potentials made this structure. NEP89 quenched the two films, and PET-MAD relaxed them, and then, with every mass set to 25 u, melted the middle of the stack at 5000 K, held it at 3200 K for 4.5 ps, cooled it to 1400 K in 9 ps and then to 100 K, and relaxed it. r²SCAN in our DFT code at 500 eV (PAW, Γ point, dipole correction) then relaxed it for up to 12 steps, towards 0.12 eV/Å. Atoms tagged 0 stayed where the potentials put them, and those tagged 2 moved as one body. The undoped stacks' and crystalline oxides' values were calculated beforehand in our DFT code, with the same PAW files. A threshold shift is the vacuum step of a blank, which is the same stack with a layer of HfO₂, less this stack's. The learned potential is poor for open 4f shells, so it melted La in place of Pr, and only the DFT relaxation tells the two apart. There Pr is trivalent, with its 4f electrons held in the core, so their levels are left out of the gap. The blank's layer has as many cations as this one. What HSE06 adds to the blank is taken from a blank with eight. No cell was tested for whether bonds still join the silica to the hafnia.", "check_against_measurements": "At this dose the method failed its check. With La, Al and Y, mean shifts from the blank were 0.165 V off, where predicting no shift gives 0.166, though the three came out in the measured order. From the stack with no layer, which wasn't the check's zero, they were 0.05 V off. The measured values were interpolated or scaled from other doses, and the other elements and quantities are unchecked at this one. No measured shift was compared for Pr.", "limits": "There is no silicon channel, gate metal or fixed charge, and the layer was put at the interface by hand. The potentials have no explicit long-range electrostatics. PET-MAD's energies favour large dipoles more than r²SCAN's do, so it probably exaggerates differences between layers. The slab's free faces can set its gap. The melt's height is fixed by an assumed volume for each oxide, which the added thickness mostly repeats.", "note": "This is one small glass. Its step scatters from glass to glass by 0.6 to 1.2 V, depending on the layer, so only the mean of many is a prediction. A state's shares are as our DFT code divides it among the atoms, and another division would give other shares.", "caution": "Some of these results are doubtful; see the notes after them.", "zero_of_the_shifts": "The blank only adds HfO₂ to HfO₂, which should shift nothing, yet its vacuum step lies 0.21 ± 0.05 V from that of the stack with no layer, for an unknown cause. So the zero of these shifts is unsure by about that much, and those from the blank were mostly more negative than the measured ones.", "threshold_shift_of_all_cells_V": {"mean": -0.309, "standard_error": 0.072, "cells": 127, "mean_from_the_stack_with_no_layer": -0.095}, "r2SCAN": {"vacuum_step_hafnia_less_silica_eV": -0.51, "slab_gap_eV": 4.28, "highest_filled_state_shares": {"Si": 0.0, "O": 0.95, "Hf": 0.04, "Pr": 0.01}, "lowest_empty_state_shares": {"Si": 0.18, "O": 0.68, "Hf": 0.06, "Pr": 0.08}, "threshold_shift_V": -1.049, "largest_force_left_eV_per_angstrom": 0.161, "dopants": {"Pr": {"effective_coordination_number": 5.88, "oxygen_bond_angstrom": 2.423, "share_of_its_oxygens_on_Si": 0.56, "share_of_its_oxygens_on_Hf": 0.61}}, "Si_O_Si_bridges": 43, "oxygens_on_one_Si": 10, "O_O_bonds": 0}, "structure_from_the_learned_potentials": {"cell_angstrom": [10.5, 10.5, 28.0], "elements": "Si O Si O Si O Si Si O O O Si O Si O O O Si O O O O Si O Si O O O O Si O O O O O O Si Si Si Si Si O O O O O Si O O O O O O O O O Si O O O Si Si O O O Si O Si O O Si Si O O Hf Hf O O Hf O Hf O O O O Hf Hf O Hf O Hf O O Hf O O O O O Hf O Hf O O O O Hf O O O O Hf O O Hf O O Hf Hf O O Hf O Hf Hf O Hf O O O Hf O O O Hf O O O O O O Hf Hf O Pr O Pr Pr O O O O Pr O", "tags": "0101000011111101111111011001100100101110100001111000001000010100110100101212211221211221122211122111212111112212111122111222121212212212221212221111111111", "positions_angstrom": [[3.743, 9.258, 7.316], [5.549, 3.291, 10.898], [0.996, 9.025, 6.475], [3.34, 9.9, 12.136], [5.669, 6.847, 7.482], [3.729, 0.395, 7.53], [1.188, 6.043, 6.155], [9.689, 3.949, 5.924], [9.345, 9.594, 12.547], [6.862, 6.673, 17.063], [7.16, 3.868, 12.764], [8.684, 1.557, 9.388], [1.232, 8.253, 10.576], [1.614, 4.422, 10.976], [6.398, 7.084, 8.907], [7.877, 7.718, 13.562], [9.144, 3.755, 14.661], [2.017, 3.623, 13.91], [0.335, 4.515, 9.944], [9.286, 0.57, 10.511], [6.983, 8.377, 19.011], [3.559, 1.682, 11.071], [3.985, 4.706, 6.277], [1.339, 4.586, 15.109], [3.132, 9.046, 13.497], [5.349, 4.508, 5.351], [6.988, 3.467, 7.184], [8.204, 2.895, 10.266], [4.783, 0.838, 14.784], [10.188, 5.199, 8.589], [9.614, 4.097, 7.551], [1.043, 0.654, 12.048], [8.946, 6.193, 8.874], [3.477, 3.138, 6.515], [1.945, 5.931, 11.432], [4.702, 2.614, 8.597], [8.968, 2.171, 14.395], [8.835, 8.048, 12.312], [4.19, 2.875, 10.137], [4.295, 1.884, 7.212], [7.105, 3.786, 11.154], [2.595, 9.152, 6.167], [4.532, 5.652, 7.527], [8.241, 4.316, 5.218], [0.747, 9.041, 8.085], [2.936, 3.923, 10.161], [1.216, 7.28, 11.858], [8.114, 7.785, 10.862], [10.185, 7.094, 12.35], [8.18, 1.117, 6.18], [0.695, 7.567, 5.808], [9.844, 1.242, 8.19], [0.072, 10.287, 5.986], [0.232, 5.026, 5.338], [2.037, 0.078, 9.812], [2.716, 5.594, 5.751], [6.854, 4.629, 6.033], [5.634, 1.477, 6.4], [7.288, 1.22, 8.591], [9.367, 1.755, 12.86], [9.772, 1.103, 6.538], [9.917, 0.536, 12.0], [5.046, 8.304, 6.979], [3.22, 8.6, 8.709], [7.231, 5.309, 10.626], [7.674, 6.61, 9.809], [6.85, 6.189, 6.543], [1.785, 9.076, 9.307], [0.929, 5.877, 7.766], [10.278, 2.436, 5.74], [2.478, 0.503, 11.303], [7.044, 1.832, 7.095], [4.113, 9.778, 17.03], [3.1, 3.053, 20.769], [3.053, 0.731, 15.716], [1.851, 6.544, 22.355], [5.955, 4.799, 22.779], [1.622, 6.757, 16.876], [3.001, 9.91, 18.68], [0.705, 4.795, 22.782], [1.852, 3.047, 22.355], [1.479, 10.046, 17.26], [8.35, 3.046, 20.769], [4.389, 3.327, 16.926], [3.476, 4.332, 13.685], [9.763, 8.295, 21.251], [7.102, 3.047, 22.356], [7.439, 1.568, 14.548], [3.23, 3.043, 18.52], [0.707, 8.295, 22.776], [4.514, 8.299, 21.251], [5.629, 10.048, 20.966], [1.83, 4.656, 18.337], [5.685, 4.87, 17.363], [4.275, 4.841, 19.09], [0.707, 1.297, 22.778], [8.349, 6.55, 20.769], [9.955, 1.294, 15.347], [4.288, 6.614, 17.158], [5.617, 8.281, 17.567], [3.148, 4.8, 22.727], [8.212, 6.511, 18.669], [0.377, 6.543, 20.966], [5.59, 5.228, 15.2], [4.255, 8.288, 19.141], [1.741, 8.205, 18.974], [8.03, 10.166, 18.591], [9.568, 8.126, 19.104], [0.38, 3.047, 20.965], [3.098, 10.046, 20.768], [9.47, 9.85, 17.173], [9.764, 4.795, 21.252], [9.561, 6.507, 16.896], [6.979, 4.845, 18.99], [0.073, 1.163, 17.199], [2.029, 1.925, 17.284], [8.399, 1.3, 22.727], [1.85, 10.045, 22.352], [0.306, 8.284, 17.542], [9.661, 1.193, 19.059], [3.938, 1.231, 19.133], [9.764, 1.298, 21.251], [5.956, 1.297, 22.781], [7.1, 6.548, 22.354], [8.192, 3.17, 18.517], [3.149, 8.297, 22.726], [2.863, 6.482, 18.625], [3.148, 1.299, 22.72], [6.844, 9.625, 16.748], [8.396, 4.798, 22.724], [4.514, 4.798, 21.252], [9.561, 4.95, 19.038], [8.399, 8.298, 22.727], [8.348, 10.049, 20.77], [0.368, 4.886, 16.962], [5.628, 3.048, 20.967], [3.099, 6.548, 20.769], [5.957, 8.3, 22.778], [7.266, 3.776, 16.754], [0.375, 10.046, 20.965], [7.174, 1.425, 18.515], [4.516, 1.297, 21.25], [7.102, 10.048, 22.356], [5.628, 6.549, 20.964], [5.49, 3.027, 14.295], [1.314, 3.637, 12.39], [6.64, 9.898, 14.558], [3.416, 6.263, 14.944], [4.472, 8.369, 14.096], [2.308, 2.151, 14.483], [2.286, 9.803, 14.633], [9.929, 3.136, 17.315], [7.888, 5.584, 14.798], [2.13, 7.774, 13.115]]}, "structure_after_r2SCAN": {"cell_angstrom": [10.5, 10.5, 28.0], "elements": "Si O Si O Si O Si Si O O O Si O Si O O O Si O O O O Si O Si O O O O Si O O O O O O Si Si Si Si Si O O O O O Si O O O O O O O O O Si O O O Si Si O O O Si O Si O O Si Si O O Hf Hf O O Hf O Hf O O O O Hf Hf O Hf O Hf O O Hf O O O O O Hf O Hf O O O O Hf O O O O Hf O O Hf O O Hf Hf O O Hf O Hf Hf O Hf O O O Hf O O O Hf O O O O O O Hf Hf O Pr O Pr Pr O O O O Pr O", "tags": "0101000011111101111111011001100100101110100001111000001000010100110100101212211221211221122211122111212111112212111122111222121212212212221212221111111111", "positions_angstrom": [[3.743, 9.258, 7.316], [5.6, 3.159, 10.946], [0.996, 9.025, 6.475], [3.415, 9.769, 12.007], [5.669, 6.847, 7.482], [3.729, 0.395, 7.53], [1.188, 6.043, 6.155], [9.689, 3.949, 5.924], [9.231, 9.568, 12.543], [6.7, 6.196, 16.651], [7.34, 3.855, 12.645], [8.701, 1.501, 9.37], [1.236, 8.194, 10.523], [1.636, 4.337, 10.86], [6.398, 7.084, 8.907], [7.898, 7.574, 13.531], [9.437, 3.636, 14.639], [2.229, 3.35, 13.497], [0.336, 4.453, 9.876], [9.269, 0.45, 10.448], [6.814, 7.84, 18.633], [3.565, 1.652, 11.072], [3.985, 4.706, 6.277], [1.551, 4.185, 14.731], [3.24, 8.927, 13.403], [5.349, 4.508, 5.351], [6.988, 3.467, 7.184], [8.272, 2.872, 10.192], [5.086, 0.539, 14.436], [10.188, 5.199, 8.589], [9.614, 4.097, 7.551], [1.053, 0.436, 12.033], [8.946, 6.193, 8.874], [3.477, 3.138, 6.515], [1.871, 5.827, 11.418], [4.702, 2.614, 8.597], [9.062, 2.1, 14.173], [8.831, 7.977, 12.292], [4.205, 2.839, 10.135], [4.295, 1.884, 7.212], [7.178, 3.744, 11.057], [2.595, 9.152, 6.167], [4.532, 5.652, 7.527], [8.241, 4.316, 5.218], [0.747, 9.041, 8.085], [2.996, 3.923, 10.058], [1.218, 7.225, 11.804], [8.084, 7.74, 10.857], [10.187, 7.069, 12.294], [8.18, 1.117, 6.18], [0.695, 7.567, 5.808], [9.844, 1.242, 8.19], [0.072, 10.287, 5.986], [0.232, 5.026, 5.338], [2.041, 0.08, 9.79], [2.716, 5.594, 5.751], [6.854, 4.629, 6.033], [5.634, 1.477, 6.4], [7.288, 1.22, 8.591], [9.456, 1.818, 12.605], [9.772, 1.103, 6.538], [9.93, 0.456, 11.933], [5.046, 8.304, 6.979], [3.22, 8.6, 8.709], [7.165, 5.247, 10.496], [7.662, 6.589, 9.786], [6.85, 6.189, 6.543], [1.788, 9.073, 9.302], [0.929, 5.877, 7.766], [10.278, 2.436, 5.74], [2.51, 0.418, 11.303], [7.044, 1.832, 7.095], [4.046, 9.403, 16.705], [2.936, 2.518, 20.351], [3.464, 0.635, 15.538], [1.688, 6.01, 21.937], [5.791, 4.265, 22.361], [1.477, 6.317, 16.377], [2.841, 9.365, 18.298], [0.541, 4.261, 22.363], [1.688, 2.513, 21.937], [1.276, 9.512, 17.048], [8.186, 2.512, 20.351], [4.317, 2.616, 16.568], [3.527, 4.231, 13.059], [9.599, 7.761, 20.833], [6.938, 2.513, 21.938], [7.521, 1.589, 14.242], [3.02, 2.556, 18.156], [0.543, 7.761, 22.357], [4.35, 7.765, 20.833], [5.465, 9.514, 20.547], [1.665, 4.148, 17.803], [5.519, 4.308, 16.948], [4.095, 4.294, 18.657], [0.543, 0.763, 22.36], [8.185, 6.016, 20.35], [9.967, 0.984, 14.938], [4.151, 6.087, 16.764], [5.476, 7.806, 17.184], [2.984, 4.266, 22.309], [8.038, 5.989, 18.275], [0.214, 6.009, 20.547], [5.447, 4.718, 14.853], [4.086, 7.746, 18.716], [1.565, 7.604, 18.587], [7.947, 9.641, 18.18], [9.378, 7.661, 18.657], [0.216, 2.513, 20.547], [2.934, 9.512, 20.349], [9.314, 9.358, 16.616], [9.6, 4.261, 20.834], [9.393, 5.958, 16.463], [6.77, 4.349, 18.595], [0.002, 0.641, 16.806], [1.918, 1.468, 16.818], [8.235, 0.766, 22.309], [1.686, 9.511, 21.934], [0.167, 7.778, 17.129], [9.592, 0.567, 18.659], [3.711, 0.717, 18.725], [9.6, 0.764, 20.833], [5.792, 0.763, 22.362], [6.936, 6.014, 21.936], [8.082, 2.706, 18.117], [2.985, 7.763, 22.308], [2.674, 5.936, 18.179], [2.984, 0.765, 22.302], [6.716, 9.194, 16.493], [8.232, 4.264, 22.306], [4.35, 4.264, 20.834], [9.356, 4.442, 18.682], [8.235, 7.764, 22.309], [8.184, 9.515, 20.352], [0.193, 4.335, 16.337], [5.464, 2.514, 20.548], [2.935, 6.014, 20.35], [5.793, 7.766, 22.36], [7.245, 3.426, 16.366], [0.212, 9.512, 20.547], [7.129, 0.936, 18.075], [4.352, 0.763, 20.831], [6.938, 9.513, 21.938], [5.464, 6.015, 20.546], [5.379, 2.731, 13.619], [1.325, 3.339, 12.103], [7.024, 9.814, 14.411], [3.364, 6.0, 14.56], [4.508, 8.087, 13.937], [2.843, 1.955, 13.998], [2.469, 9.807, 14.485], [9.867, 2.608, 17.038], [7.736, 5.319, 14.619], [2.125, 7.721, 13.048]]}, "notes_on_the_results": {"known_limit": "Where our DFT code holds a lanthanide's 4f shell in the core, it uses pslibrary's PAW files with an added f projector. That projector was set by agreement with VASP, so a repeat in VASP isn't wholly independent. "}, "run_times": ["melt and quench of 2 cells with the learned potential PET-MAD, 64 runs (154 atoms): 2,975 to 7,373 s each on 4 vCPUs (AMD EPYC, Intel Xeon).", "r²SCAN relaxation in our DFT code, 128 runs (154 atoms): 126 to 710 s each on 16 vCPUs (AMD EPYC, Intel Xeon).", "HSE06 single point in our DFT code, 4 runs (154 atoms): 412 to 942 s each on 16 vCPUs (AMD EPYC, Intel Xeon)."]}